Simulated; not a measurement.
{"formula": "Ba2Ag3AuZn4", "space_group": "P-4m2", "property": "Mössbauer parameters", "of": {"nucleus": "197Au"}, "method": {"name": "r²SCAN", "program": "our DFT code", "known_error": "Those of linear gold(I) were 11 to 38% too small, and those of square-planar gold(III) up to 1.9 mm/s off, most of all where the measured one is near zero."}, "notes": ["Spin–orbit coupling is left out, which can move the gradients at and beside Au. In our tests it moved some heavy elements' by next to nothing, and Bi's in Bi₂Se₃ by over half.", "The line was fitted to shifts from −1.47 to +2.45 mm/s, so one outside that range may be further off."], "values": {"sites": {"Au": {"isomer_shift_mm_per_s": null, "quadrupole_splitting_mm_per_s": 2.6, "Vzz_1e21_V_per_m2": 24.5, "asymmetry": 0, "Vzz_axis": "along c"}}}, "structure": {"cell": {"a": 4.789, "c": 10.069}, "sites": [["Ba", "2g", 0, 0.5, 0.2464], ["Ag", "1a", 0, 0, 0], ["Ag", "2g", 0, 0.5, 0.6185], ["Au", "1b", 0.5, 0.5, 0], ["Zn", "1c", 0.5, 0.5, 0.5], ["Zn", "1d", 0, 0, 0.5], ["Zn", "2g", 0, 0.5, 0.8846]], "relaxed_in": "r²SCAN", "starting_structure": "a calculated one from the Alexandria database"}, "ground_state": {"method": "r²SCAN", "program": "our DFT code", "energy_above_hull_meV_per_atom": 55, "magnetic_order": "none"}, "repeats": [{"of": "a Mössbauer calculation", "report": ["Where the record gives no value, any figure that this repeat has for it isn't a value either.", "Mössbauer parameters of ¹⁹⁷Au, by VASP in r²SCAN, for the crystal at rest and without moments. Every atom is held where it was in our DFT code's calculation of the quadrupole splitting.", "Au: quadrupole splitting +2.70 mm/s, from Vzz = +25.5 along c and η = 0.", "The isomer shift isn't repeated, since VASP gives no density at a nucleus.", "Vzz is in 10²¹ V/m², and the splitting is for Q = +547 mb.", "Spin–orbit coupling is left out, which can move the gradients at and beside Au.", "The number of sites follows from the structure, which the repeat holds, so it isn't checked.", "In our repeats of about 150 crystals, VASP's gradients of over 10²¹ V/m² at Os to Hg differed in size from those of our DFT code by a median 19%, and were the larger four times in five."]}], "notes_on_the_results": {"notes": ["The parameters are for atoms at rest. Velocities are for the γ ray of 77.3 keV. The splitting has the sign of eQVzz, for the ground level's tabulated quadrupole moment Q of +547 mb (Stone, IAEA, INDC(NDS)-0833, 2021).", "At Au the isomer shift comes out as +5.01 mm/s.", "By Löwdin's projections in our DFT code, Au's d orbitals hold 9.76 electrons, and dxy + dx²−y² − (dxz + dyz)/2 − dz² is 0.00, with z along the axis of Vzz. These counts move charge from anions to cations, so they compare only between sites with like neighbours, and to about 0.03 electron. A positive imbalance makes Vzz more positive, but uneven p orbitals, which aren't counted, often outweigh it.", "The isomer shift is against a source in Pt, from the density at the nucleus by a straight line that is fitted to the measured shifts of 12 sites. It misses those by nearly a fifth of their range, so the shift isn't given as a value."]}, "run_times": {"this_property": ["Our DFT code, r²SCAN single point with electric field gradients (10 atoms, 1,690 k-points): 45 s on 4 vCPUs (AMD EPYC).", "Our DFT code, r²SCAN single point with electric field gradients on a coarser k-mesh as a check (10 atoms, 784 k-points): 70 s on 4 vCPUs (Intel Xeon).", "Our DFT code, r²SCAN single point (10 atoms, 384 k-points): 51 s on 4 vCPUs (AMD EPYC).", "Together these used 11 vCPU-minutes."]}}